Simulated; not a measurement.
{"formula": "Fe4Pd15Sn", "space_group": "P4/mmm", "property": "magnetic ground state among collinear orders", "method": {"name": "r²SCAN", "program": "dft", "known_error": "On metals of V to Ni other than oxides and halides in our tests, it told rightly whether a magnet has a net moment or is an antiferromagnet in 82 of 96, made strong magnets' net moments 14% too large on average, and gave moments to 13 of 22 that have no magnetic order. Its competing phases and elements may have used any of our builds. Put on one zero, their energies agreed within 0.13 meV per atom in nine of ten, but about one magnetic run in fifty ended in another state."}, "notes": ["The moments are spins alone, and a site's is that within a sphere whose radius is about 0.4 of its atom's shortest bond.", "A label such as Fe1 counts that element's sites, in the structure's order.", "The values with spin–orbit coupling rest on a further run, with no atom moved and the spins started along c. All the others leave it out.", "r²SCAN puts the magnetic metals Cr, Fe and Co too low in energy beside many of their compounds, so one that has been made can seem unstable, most of all where that element is among its competing phases.", "Plain r²SCAN's moments in the antiferromagnetic metals that we tested were about right where the measured ones are large, but 1 to 2 μB too high where those are about 2 μB or less. Plain r²SCAN also gives moments, small or large, to many metals that have no magnetic order."], "caution": "Some of these results are doubtful; see the notes after them.", "values": {"magnetic_order": "antiferromagnetic", "kind_of_order_is_decided_in_this_method": false, "net_moment_μB_per_formula_unit": 0.0, "site_moments_μB": {"Fe1": [3.6, -3.6], "Fe2": [3.56, -3.56], "Pd2": [0.35, -0.35], "Pd3": [0.29, -0.29], "Pd4": [0.36, -0.36], "Pd5": [0.19, -0.19], "Pd6": [0.35, -0.35]}, "with_spin_orbit": {"sizes_of_spin_moments_μB": {"Fe": 3.58, "Pd": {"from": 0.0, "to": 0.36}}}, "without_it_on_the_same_k_points": {"sizes_of_spin_moments_μB": {"Fe": 3.58, "Pd": {"from": 0.0, "to": 0.36}}}, "list_of_orders": [{"order": "the ground state's order (spins opposed in none of the Fe1–Fe2 pairs at 3.81 Å, none of the Fe2–Fe2 pairs at 3.82 Å and all of the Fe1–Fe1 pairs at 7.92 Å)", "energy_meV_per_magnetic_atom": -3.4}, {"order": "parallel spins", "energy_meV_per_magnetic_atom": 0}, {"order": "spins opposed in half of the Fe1–Fe2 pairs at 3.81 Å, none of the Fe2–Fe2 pairs at 3.82 Å and all of the Fe1–Fe1 pairs at 7.92 Å", "energy_meV_per_magnetic_atom": 30}, {"order": "spins opposed in all of the Fe1–Fe2 pairs at 3.81 Å, none of the Fe2–Fe2 pairs at 3.82 Å and all of the Fe1–Fe1 pairs at 7.92 Å", "energy_meV_per_magnetic_atom": 60}]}, "structure": {"cell": {"a": 3.898, "c": 19.37}, "sites": [["Fe", "2g", 0, 0, 0.2044], ["Fe", "2g", 0, 0, 0.4013], ["Pd", "1c", 0.5, 0.5, 0], ["Pd", "2e", 0, 0.5, 0.5], ["Pd", "2h", 0.5, 0.5, 0.2052], ["Pd", "2h", 0.5, 0.5, 0.4018], ["Pd", "4i", 0, 0.5, 0.107], ["Pd", "4i", 0, 0.5, 0.3037], ["Sn", "1a", 0, 0, 0]], "relaxed_in": "r²SCAN", "starting_structure": "a calculated one from the Alexandria database"}, "ground_state": {"method": "r²SCAN", "program": "dft", "energy_above_hull_meV_per_atom": 10}, "notes_on_the_results": {"notes": ["By their coarse meshes of k-points, the list's energies can be several meV off.", "The magnetic order is undecided, since the lowest states are too close to rank with confidence. One of them has a net moment of 18.0 μB per formula unit, and the values are for another. Spins are parallel out to 7.80 Å, and opposed in all of the Fe1–Fe1 pairs at 7.92 Å and in none of the Fe1–Fe2 pairs at 8.58 Å.", "This is the lowest state found from 29 collinear starts. The list's distances and energies, per Fe, are from rougher runs with fewer k-points, on the structure relaxed from parallel spins. With the full k-points, and relaxed only where that promised a gain, this state lies 2.0 meV per Fe below parallel spins. Relaxing this order promised next to no gain, so its structure is the one to which the parallel start relaxed. The list leaves out further states, from +39 up."]}}